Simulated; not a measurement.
{"film": "amorphous Ga–Zn oxide (Ga:Zn = 1:2)", "defect": "one added H", "method": "Plane-wave PAW DFT in VASP 6.6.1, with the potentials In_d, Ga_d_GW, Zn, O and H, at 450 eV, in a periodic amorphous cell of about 72 metal atoms, made self-consistent at the one k-point (¼, ¼, ¼). Each run begins with a rough one in PBEsol, which in a charged cell gives a BRMIX warning, as it starts from neutral atoms. Every run is a single point at a structure that r²SCAN relaxed in our DFT code, in a cell that a learned potential had quenched. A defect's structure is a minimum from a search about one site. It needn't be the lowest there, nor its charge the stable one. The cell has one defect for about 100 O, and a uniform background cancels any charge. Its O are matched to the perfect film's by the least movement, which also names any vacant site, and a distance from the defect is from the nearest of that site and its H. r²SCAN and LAK are meta-GGAs, and HSE06 is a screened hybrid. A quadrupole coupling, as NMR sees it, is C_Q = eQV_zz/h, where V_zz is the largest principal value in size of the electric field gradient at the nucleus, with the atoms at rest and no spin. η is that tensor's asymmetry, from 0 to 1, and near 1 the sign of C_Q means little. Q is 2.85783 for ²H, −25.58 for ¹⁷O, 772 for ¹¹⁵In, 107 for ⁷¹Ga and 122 for ⁶⁷Zn, in mb (Pyykkö, Mol. Phys. 116, 1328, 2018), the last good to 8%. The cores are frozen, so their polarisation is left out. The atoms described are any H, any hydroxyl's O, the nearest metal to any H on metal and, where electrons are trapped, the nearby metal or pair of metals whose spheres gain most s electrons in r²SCAN. Beside an H, those must also match the metals that hold the electrons in our DFT code. If that leaves no O or no metal, the most changed one is added, which is that within 4 Å whose 1s level the defect moves most, up or down. In, Ga and Zn count as bonded to O within 2.65, 2.35 and 2.5 Å, and to H within 2.45, 2.2 and 2.25, and H to O within 1.3.", "film's_making": "The film is modelled by 7 cubic, periodic and stoichiometric cells of 156 atoms, with no surface and no hydrogen of their own. A learned potential cooled each from a melt, at 30 K/ps from 1,900 to 700 K, at no pressure. Most compositions were cooled more slowly, but those like this one then tend to crystallise. 1 more of this film's cells was dropped for beginning to crystallise. r²SCAN relaxed the cells to zero pressure, though a cube keeps a shear stress of about 1 GPa, and aged them: it put a vacancy (neutral, and +2) or a proton at each O, or a hydride beside each metal atom, relaxed, undid that and relaxed again, and kept any form that was over 0.04 eV lower with no O–O or metal–metal bond. A wider search can still find lower ones. A sputtered or ALD film isn't made so, and its structure may differ.", "known_errors": "Against PySCF's r²SCAN with all electrons in 11 small molecules, the gradients at In, Ga and Zn were on average 10 to 12% too small with the usual potentials, and 2 to 4% with semicore ones, which free the next s and p shells. With either they were about 4% too small at O, and 3% too large at H. In four cells of amorphous InGaZnO₄, semicore potentials raised In's by 10%, Ga's by 9% and Zn's by 4%. No value here is corrected for that. In five defects' cells with the usual potentials, a cutoff of 600 eV or four k-points moved an element's in r²SCAN by under 1% on average. No larger cell was tried, and no second code has repeated a film.", "lab_check": "Against seven measured couplings of Zn, Ga and O in crystalline oxides and hydroxides, r²SCAN's median miss was 20%, which misses our bar of 15%, LAK's 20% and HSE06's 18%. r²SCAN's were 20 to 26% too small at three Ga, 43% at the one Zn, and up to 17% too large at three O. With semicore potentials, which we tried afterwards, its median miss was 18%. We found none at In or H, or in a film.", "series": "Quadrupole couplings: added H atoms in amorphous Ga–Zn oxide (Ga:Zn = 1:2)", "cell": {"name": "cell 6, site 99", "atoms_with_no_defect": "Ga24 Zn48 O84", "side_Å": 12.54, "film's_density_g/cm³": 5.14}, "charge": "+1", "hydrogen_is": "a hydroxyl", "atoms_within_4_Å_of_the_defect_or_described_below,_by_their_numbers_in_this_cell,_xyz_in_Å": "H 156: 0.00 0.00 0.00; O 95: 0.46 -0.66 0.59; O 122: -0.62 1.06 -1.20; Ga 14: 0.24 -0.14 2.40; Zn 43: 1.77 -1.50 -0.71; Zn 58: -2.39 0.51 -0.68; O 117: -2.37 -1.41 -0.55; O 134: -0.40 1.59 2.30; Zn 51: 0.06 0.28 -2.85; Zn 54: 1.25 2.32 1.46; O 79: 1.98 -0.29 -2.27; Zn 41: -0.29 2.92 -1.01; O 104: 2.78 2.00 0.19; O 76: -0.42 -1.61 -3.02; Zn 64: 2.82 1.28 -1.56; Ga 3: -1.64 -2.38 -1.96; O 98: -3.15 0.97 1.21; O 75: 1.91 -0.50 3.07; O 99: -1.09 -1.04 3.41; O 137: 1.49 -3.37 -1.02; Ga 20: -2.52 -2.86 0.67; Zn 65: -2.88 -0.25 2.63; O 81: 1.00 3.80 0.19; O 85: -1.67 3.57 0.30; O 105: 3.53 -1.82 0.22", "about_this_form": ["The film doesn't go back once this defect is undone, so its changes include a lasting rearrangement."], "nuclei": [{"nucleus": "²H of atom 156", "is": "a hydroxyl's H", "neighbours_(and_how_many_O_each_metal_has)": "nearest O at 0.999 and 1.72 Å; its O has Ga at 1.89 Å (4 O), Zn at 2.03 Å (4 O)", "C_Q_MHz": {"r²SCAN": 0.197, "LAK": 0.195, "HSE06": 0.197}, "η": {"r²SCAN": 0.12, "LAK": 0.13, "HSE06": 0.12}}, {"nucleus": "¹⁷O of atom 95", "is": "a hydroxyl's O", "neighbours_(and_how_many_O_each_metal_has)": "Ga at 1.89 Å (4 O), Zn at 2.03 Å (4 O); H at 0.999 Å", "from_the_defect_Å": 1.0, "in_the_perfect_film": "Ga at 1.86 Å (4 O), Ga at 1.94 Å (5 O), Zn at 2.10 Å (4 O)", "moved_from_there_Å": 0.87, "in_the_perfect_film_in_r²SCAN": {"C_Q_MHz": 6.22, "η": 0.02}, "C_Q_MHz": {"r²SCAN": 6.6, "LAK": 6.41, "HSE06": 6.76}, "η": {"r²SCAN": 0.46, "LAK": 0.54, "HSE06": 0.45}}, {"nucleus": "⁶⁷Zn of atom 41", "is": "the most changed metal within 4 Å", "neighbours": "O at 1.89, 1.97, 2.01 and 2.02 Å; nearest metal Zn at 2.80 Å", "from_the_defect_Å": 3.1, "in_the_perfect_film": "O at 1.86, 1.97, 1.99 and 2.04 Å; nearest metal Zn at 2.76 Å", "moved_from_there_Å": 0.06, "in_the_perfect_film_in_r²SCAN": {"C_Q_MHz": -23.7, "η": 0.89}, "C_Q_MHz": {"r²SCAN": -21.5, "LAK": -21.8, "HSE06": -22.5}, "η": {"r²SCAN": 0.86, "LAK": 0.87, "HSE06": 0.82}}], "other_atoms_within_4_Å": {"columns": "the atom (and its neighbours), its distance from the defect in Å, C_Q in MHz in the perfect film in r²SCAN, the same here in r²SCAN, LAK and HSE06, and η here in r²SCAN", "rows": ["O 122 (Zn3) 1.72 4.05 2.89 2.63 3.03 0.53", "Ga 14 (4 O) 2.42 14.6 -14.1 -14.3 -14.9 0.67", "Zn 43 (4 O) 2.42 -12.2 -12.8 -13.0 -13.3 0.32", "Zn 58 (4 O) 2.53 26.8 23.1 23.5 23.6 0.53", "O 117 (Ga2Zn) 2.81 2.63 3.89 3.58 4.10 0.51", "O 134 (GaZn2) 2.83 3.97 3.28 3.14 3.42 0.88", "Zn 51 (4 O) 2.87 18.4 16.7 17.1 17.2 0.76", "Zn 54 (4 O) 3.02 28.6 29.7 30.2 30.0 0.45", "O 79 (GaZn3) 3.03 -2.89 -2.44 -2.37 -2.52 0.94", "O 104 (Zn4) 3.43 1.51 1.46 1.43 -1.49 0.97", "O 76 (GaZn2) 3.44 5.01 5.12 4.79 5.26 0.82", "Zn 64 (4 O) 3.47 22.5 21.9 22.3 -22.3 0.96", "Ga 3 (4 O) 3.49 -19.5 -22.5 -22.6 -23.7 0.60", "O 98 (GaZn3) 3.51 2.45 2.28 2.12 2.39 0.56", "O 75 (Ga2Zn) 3.65 4.33 4.49 4.19 4.65 0.39", "O 99 (Ga3Zn) 3.72 3.59 -3.17 -3.04 -3.28 0.96", "O 137 (Zn4) 3.83 -1.55 1.63 1.50 1.72 0.53", "Ga 20 (5 O) 3.88 10.6 27.5 27.6 28.3 0.47", "Zn 65 (4 O) 3.91 37.7 28.4 28.8 28.8 0.57", "O 81 (Zn4) 3.94 -1.82 -1.71 -1.69 -1.71 0.60", "O 85 (GaZn3) 3.96 -2.84 2.75 2.71 2.76 0.91", "O 105 (Zn4) 3.97 2.87 -2.31 -2.28 -2.33 0.99"]}, "run_times": ["r²SCAN ground state, with core levels and field gradients, in VASP, 2 runs (156 to 157 atoms): 469 to 522 s each on 16 vCPUs (AMD EPYC, Intel Xeon).", "LAK ground state, with core levels and field gradients, in VASP (157 atoms): 425 s on 16 vCPUs (AMD EPYC).", "HSE06 ground state, with core levels and field gradients, in VASP (157 atoms): 2,991 s on 16 vCPUs (AMD EPYC)."]}